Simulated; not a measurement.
{"material": "amorphous SiO₂/largely crystalline HfO₂ with an oxide layer of 75% Sn and 25% Ag", "family": "dipole layers between amorphous silica and largely crystalline hafnia", "design": {"dopant": "Sn", "codopant": "Ag", "share": 25}, "added_cations_1e14_per_cm2": {"Ag": 1.81, "Sn": 5.44}, "method": "Learned potentials made this structure. NEP89 quenched the two films, and PET-MAD relaxed them, and then, with every mass set to 25 u, melted the middle of the stack at 5000 K, held it at 3200 K for 4.5 ps, cooled it to 1400 K in 9 ps and then to 100 K, and relaxed it. r²SCAN at 500 eV (PAW, Γ point, dipole correction) then relaxed it for up to 12 steps, towards 0.12 eV/Å. Atoms tagged 0 stayed where the potentials put them, and those tagged 2 moved as one body. The undoped stacks' and crystalline oxides' values were calculated beforehand in the DFT code, with the same PAW files. A threshold shift is the vacuum step of a blank, which is the same stack with a layer of HfO₂, less this stack's.", "check_against_measurements": "This method missed its check: for six elements, differences between mean shifts were 0.32 V off, where 0.25 was allowed and predicting no change gives 0.44. That supports a large change's direction, and not its size. The other quantities are unchecked. No measured shift was compared for Ag. No measured shift was compared for Sn.", "limits": "There is no silicon channel, gate metal or fixed charge, and the layer was put at the interface by hand. The potentials have no explicit long-range electrostatics. PET-MAD's energies favour large dipoles more than r²SCAN's do, so it probably exaggerates differences between layers. The slab's free faces can set its gap. The melt's height is fixed by an assumed volume for each oxide, which the added thickness mostly repeats.", "note": "This is one small glass. Its step scatters from glass to glass by 0.6 to 1.2 V, depending on the layer, so only the mean of many is a prediction. A state's shares are as the DFT code divides it among the atoms, and another division would give other shares.", "zero_of_the_shifts": "The blank only adds HfO₂ to HfO₂, which should shift nothing, yet its vacuum step lies 0.26 ± 0.05 V from that of the stack with no layer, for an unknown cause. So the zero of these shifts is unsure by about that much, and those from the blank were mostly more negative than the measured ones. This layer's mean shift is negative from the blank and positive from the stack with no layer, so the calculation doesn't show which way it moves a threshold.", "threshold_shift_of_all_cells_V": {"mean": -0.268, "standard_error": 0.071, "cells": 116, "mean_from_the_stack_with_no_layer": 0.018}, "r2SCAN": {"vacuum_step_hafnia_less_silica_eV": -1.234, "slab_gap_eV": 1.939, "highest_filled_state_shares": {"O": 0.57, "Si": 0.0, "Hf": 0.03, "Sn": 0.0, "Ag": 0.4}, "lowest_empty_state_shares": {"O": 0.56, "Si": 0.02, "Hf": 0.05, "Sn": 0.33, "Ag": 0.05}, "threshold_shift_V": -0.032, "largest_force_left_eV_per_angstrom": 0.12, "dopants": {"Ag": {"effective_coordination_number": 4.49, "oxygen_bond_angstrom": 2.437, "share_of_its_oxygens_on_Si": 0.2, "share_of_its_oxygens_on_Hf": 0.9}, "Sn": {"effective_coordination_number": 4.57, "oxygen_bond_angstrom": 1.995, "share_of_its_oxygens_on_Si": 0.5, "share_of_its_oxygens_on_Hf": 0.5}}, "Si_O_Si_bridges": 38, "oxygens_on_one_Si": 20, "O_O_bonds": 0}, "structure_from_the_learned_potentials": {"cell_angstrom": [10.5, 10.5, 29.0], "elements": "O O Si O O O O O O Si Si O Si Si Si O O O Si O O O Si O O O Si Si O O Si O O O Si O Si O O Si O O O O O Si O Si O Si Si O O Si Si Si O O O O O Si O O O O Si Si O O O O Hf O O Hf Hf O O Hf O O O Hf O O O O O O O O O Hf O O O Hf Hf O O Hf O Hf O O Hf O Hf O Hf O O O Hf O Hf Hf O O O O O Hf Hf O Hf Hf Hf Hf O O O O O O Hf O O O O Hf O O O Sn O O O O O Sn Ag Ag O O Sn Sn O O Sn Sn O O O", "tags": "011110111000001011111011111000010110111000100010011000110110111011010101211221211111222112112222112221111222212121111222221121121111112211222222111111111111111111111", "positions_angstrom": [[4.499, 5.243, 7.994], [1.753, 2.208, 9.732], [5.984, 2.79, 10.629], [8.462, 7.436, 14.873], [2.178, 0.285, 11.636], [5.368, 9.921, 7.824], [6.606, 9.286, 15.11], [10.088, 3.415, 9.675], [9.214, 2.193, 19.627], [0.792, 3.009, 8.645], [7.914, 2.068, 6.37], [8.447, 5.785, 8.504], [2.76, 0.124, 5.63], [0.438, 2.083, 5.86], [9.131, 6.665, 9.674], [2.792, 8.955, 5.216], [1.728, 6.734, 12.54], [9.636, 8.118, 9.133], [3.922, 6.524, 16.868], [7.893, 8.66, 12.881], [0.12, 8.682, 11.561], [0.823, 3.657, 5.475], [4.724, 8.448, 10.617], [5.822, 1.398, 9.768], [0.373, 0.003, 9.7], [7.559, 2.992, 10.789], [2.615, 9.924, 15.305], [3.788, 9.513, 8.017], [1.086, 4.467, 7.926], [6.609, 2.054, 5.365], [2.963, 7.455, 6.047], [5.225, 7.039, 9.914], [4.731, 3.863, 5.74], [5.272, 2.602, 12.089], [4.592, 5.561, 9.575], [4.02, 1.155, 5.211], [2.482, 5.462, 11.778], [10.452, 1.664, 11.769], [6.018, 9.286, 11.096], [8.201, 5.135, 7.047], [9.337, 1.757, 5.617], [6.716, 5.608, 6.478], [9.266, 4.428, 12.017], [8.079, 3.522, 7.074], [2.84, 0.066, 7.249], [6.01, 0.874, 8.24], [5.396, 4.254, 10.138], [5.057, 2.26, 5.898], [9.622, 5.495, 6.276], [10.421, 4.472, 10.88], [7.401, 9.788, 11.745], [3.342, 8.028, 7.524], [1.396, 0.926, 5.17], [5.08, 5.308, 6.465], [1.085, 1.08, 10.74], [8.051, 8.986, 14.504], [7.493, 1.018, 7.561], [9.078, 10.142, 14.959], [3.568, 5.04, 12.893], [1.676, 6.366, 6.064], [3.136, 5.658, 10.312], [5.411, 8.854, 16.092], [8.228, 6.779, 11.02], [4.261, 6.503, 5.667], [3.742, 9.332, 9.635], [2.997, 6.028, 15.662], [0.707, 5.04, 6.414], [9.928, 9.302, 10.216], [0.707, 1.94, 7.442], [1.36, 4.299, 11.62], [5.08, 1.998, 7.511], [8.471, 9.907, 10.551], [9.038, 4.639, 22.291], [0.495, 4.564, 18.314], [2.392, 4.872, 20.138], [3.787, 2.052, 23.397], [7.287, 2.053, 23.399], [5.262, 2.224, 19.606], [5.536, 6.002, 23.772], [1.498, 8.756, 18.433], [1.809, 9.986, 20.03], [7.472, 0.844, 17.915], [7.78, 6.894, 18.384], [9.185, 7.109, 16.84], [0.283, 8.776, 22.015], [9.04, 3.197, 23.821], [3.786, 8.775, 22.012], [0.528, 7.399, 16.111], [9.671, 2.422, 16.7], [3.791, 6.053, 21.813], [7.258, 3.871, 18.614], [3.468, 2.67, 17.37], [7.281, 8.774, 22.014], [9.031, 9.888, 22.298], [7.285, 6.055, 21.813], [9.032, 0.753, 23.771], [2.406, 0.978, 14.831], [0.568, 5.932, 19.726], [5.534, 9.892, 22.301], [7.291, 3.525, 22.005], [2.036, 3.195, 23.815], [0.472, 1.092, 19.766], [5.244, 4.829, 20.208], [1.405, 6.53, 14.631], [9.073, 5.082, 20.142], [0.287, 6.056, 21.812], [5.539, 4.641, 22.29], [5.535, 0.756, 23.778], [0.284, 7.298, 23.401], [8.61, 9.956, 20.106], [3.785, 7.299, 23.401], [5.237, 7.207, 16.182], [9.031, 8.443, 23.826], [5.756, 7.376, 19.765], [9.08, 0.365, 16.855], [1.364, 3.966, 15.05], [7.07, 5.646, 19.71], [0.285, 2.052, 23.395], [2.034, 6.0, 23.768], [3.789, 3.524, 22.003], [2.035, 0.753, 23.768], [0.283, 0.804, 21.812], [4.176, 9.534, 15.309], [7.094, 1.398, 19.78], [7.281, 7.299, 23.402], [0.098, 10.498, 18.11], [8.439, 6.227, 12.916], [2.034, 9.887, 22.296], [7.115, 8.908, 18.947], [3.894, 6.54, 19.76], [5.932, 10.161, 20.112], [8.943, 5.023, 16.574], [2.025, 2.233, 19.652], [2.035, 7.376, 19.988], [3.793, 0.804, 21.814], [2.035, 8.442, 23.824], [3.647, 3.325, 19.239], [4.694, 3.362, 14.998], [7.282, 0.805, 21.815], [0.287, 3.525, 22.001], [5.532, 8.446, 23.83], [2.039, 4.639, 22.29], [9.035, 6.002, 23.77], [5.538, 3.199, 23.816], [3.261, 7.614, 17.903], [1.99, 8.881, 12.18], [8.443, 8.965, 17.267], [10.109, 5.621, 14.108], [10.416, 7.458, 18.574], [8.574, 2.799, 14.136], [10.487, 5.926, 10.183], [9.851, 3.841, 15.175], [3.943, 0.153, 19.028], [5.944, 3.434, 16.9], [4.186, 5.347, 17.995], [5.634, 9.345, 17.597], [2.856, 2.76, 15.538], [9.225, 3.718, 18.267], [2.092, 9.729, 16.789], [1.914, 8.824, 14.221], [8.644, 2.266, 12.242], [5.236, 4.139, 13.279], [6.783, 5.322, 13.348], [7.438, 0.683, 12.533], [3.807, 8.183, 11.914]]}, "structure_after_r2SCAN": {"cell_angstrom": [10.5, 10.5, 29.0], "elements": "O O Si O O O O O O Si Si O Si Si Si O O O Si O O O Si O O O Si Si O O Si O O O Si O Si O O Si O O O O O Si O Si O Si Si O O Si Si Si O O O O O Si O O O O Si Si O O O O Hf O O Hf Hf O O Hf O O O Hf O O O O O O O O O Hf O O O Hf Hf O O Hf O Hf O O Hf O Hf O Hf O O O Hf O Hf Hf O O O O O Hf Hf O Hf Hf Hf Hf O O O O O O Hf O O O O Hf O O O Sn O O O O O Sn Ag Ag O O Sn Sn O O Sn Sn O O O", "tags": "011110111000001011111011111000010110111000100010011000110110111011010101211221211111222112112222112221111222212121111222221121121111112211222222111111111111111111111", "positions_angstrom": [[4.499, 5.243, 7.994], [1.742, 2.194, 9.735], [5.967, 2.748, 10.609], [8.372, 7.294, 14.797], [2.149, 0.243, 11.644], [5.368, 9.921, 7.824], [6.461, 9.078, 14.979], [10.064, 3.392, 9.646], [9.038, 1.9, 19.506], [0.792, 3.009, 8.645], [7.914, 2.068, 6.37], [8.447, 5.785, 8.504], [2.76, 0.124, 5.63], [0.438, 2.083, 5.86], [9.144, 6.648, 9.667], [2.792, 8.955, 5.216], [1.711, 6.666, 12.55], [9.672, 8.082, 9.11], [3.781, 6.301, 16.766], [7.845, 8.555, 12.808], [0.12, 8.633, 11.538], [0.823, 3.657, 5.475], [4.685, 8.415, 10.61], [5.772, 1.355, 9.766], [0.382, -0.029, 9.678], [7.554, 2.913, 10.687], [2.501, 9.814, 15.301], [3.788, 9.513, 8.017], [1.086, 4.467, 7.926], [6.609, 2.054, 5.365], [2.963, 7.455, 6.047], [5.175, 6.992, 9.935], [4.731, 3.863, 5.74], [5.322, 2.521, 12.087], [4.556, 5.516, 9.583], [4.02, 1.155, 5.211], [2.442, 5.389, 11.772], [10.428, 1.622, 11.741], [6.002, 9.237, 11.029], [8.201, 5.135, 7.047], [9.337, 1.757, 5.617], [6.716, 5.608, 6.478], [9.204, 4.38, 11.968], [8.079, 3.522, 7.074], [2.84, 0.066, 7.249], [6.01, 0.874, 8.24], [5.36, 4.209, 10.143], [5.057, 2.26, 5.898], [9.622, 5.495, 6.276], [10.385, 4.434, 10.865], [7.386, 9.708, 11.688], [3.342, 8.028, 7.524], [1.396, 0.926, 5.17], [5.08, 5.308, 6.465], [1.079, 1.046, 10.726], [7.935, 8.833, 14.434], [7.493, 1.018, 7.561], [8.934, 9.994, 14.916], [3.535, 4.923, 12.851], [1.676, 6.366, 6.064], [3.089, 5.594, 10.3], [5.256, 8.652, 15.953], [8.206, 6.744, 10.982], [4.261, 6.503, 5.667], [3.717, 9.311, 9.629], [2.805, 5.786, 15.6], [0.707, 5.04, 6.414], [9.945, 9.264, 10.193], [0.707, 1.94, 7.442], [1.308, 4.24, 11.621], [5.08, 1.998, 7.511], [8.476, 9.85, 10.514], [8.82, 4.345, 22.18], [0.295, 4.327, 18.189], [2.196, 4.606, 20.015], [3.568, 1.759, 23.286], [7.068, 1.76, 23.288], [5.052, 1.93, 19.517], [5.317, 5.708, 23.661], [1.296, 8.477, 18.311], [1.587, 9.689, 19.934], [7.237, 0.634, 17.804], [7.573, 6.622, 18.285], [9.014, 6.898, 16.794], [0.064, 8.482, 21.904], [8.821, 2.903, 23.71], [3.568, 8.481, 21.901], [0.412, 7.309, 16.145], [9.476, 2.204, 16.604], [3.572, 5.76, 21.702], [7.066, 3.566, 18.549], [3.268, 2.467, 17.312], [7.062, 8.48, 21.903], [8.812, 9.594, 22.187], [7.066, 5.761, 21.702], [8.813, 0.46, 23.66], [2.252, 0.847, 14.808], [0.371, 5.665, 19.627], [5.316, 9.598, 22.19], [7.072, 3.231, 21.894], [1.817, 2.901, 23.704], [0.294, 0.8, 19.666], [5.025, 4.538, 20.102], [1.245, 6.444, 14.615], [8.864, 4.797, 20.031], [0.068, 5.762, 21.701], [5.32, 4.348, 22.179], [5.317, 0.463, 23.667], [0.065, 7.004, 23.29], [8.388, 9.678, 19.988], [3.566, 7.006, 23.29], [5.036, 7.01, 15.995], [8.812, 8.149, 23.715], [5.557, 7.094, 19.688], [8.879, 0.148, 16.817], [1.189, 3.78, 14.971], [6.85, 5.36, 19.594], [0.066, 1.758, 23.284], [1.816, 5.706, 23.657], [3.57, 3.23, 21.892], [1.816, 0.459, 23.657], [0.064, 0.511, 21.701], [4.057, 9.417, 15.193], [6.887, 1.13, 19.684], [7.063, 7.005, 23.291], [-0.081, 10.21, 17.994], [8.348, 6.131, 12.867], [1.816, 9.593, 22.185], [6.903, 8.623, 18.873], [3.694, 6.276, 19.651], [5.716, 9.879, 20.0], [8.747, 4.82, 16.51], [1.816, 1.967, 19.593], [1.832, 7.104, 19.858], [3.574, 0.511, 21.703], [1.816, 8.148, 23.713], [3.45, 3.047, 19.196], [4.546, 3.181, 14.948], [7.064, 0.511, 21.704], [0.068, 3.231, 21.89], [5.313, 8.152, 23.719], [1.82, 4.345, 22.179], [8.816, 5.708, 23.659], [5.319, 2.905, 23.705], [3.087, 7.363, 17.8], [1.963, 8.84, 12.203], [8.235, 8.728, 17.184], [9.999, 5.51, 14.114], [10.18, 7.2, 18.53], [8.42, 2.736, 14.03], [10.485, 5.894, 10.188], [9.699, 3.681, 15.135], [3.749, -0.134, 18.79], [5.771, 3.028, 16.856], [4.102, 5.136, 17.876], [5.482, 9.079, 17.475], [2.698, 2.634, 15.48], [9.033, 3.463, 18.192], [2.082, 9.609, 16.82], [1.758, 8.731, 14.228], [8.597, 2.174, 12.16], [5.178, 4.021, 13.295], [6.695, 5.237, 13.305], [7.418, 0.593, 12.487], [3.78, 8.168, 11.92]]}, "run_times": ["melt and quench of 2 cells with the learned potential PET-MAD, 64 runs (165 atoms): 2,189 to 5,012 s each on 4 vCPUs (AMD EPYC, Intel Xeon).", "r²SCAN relaxation, 127 runs (165 atoms): 136 to 1,533 s each on 16 vCPUs (AMD EPYC, Intel Xeon).", "HSE06 single point, 4 runs (165 atoms): 758 to 1,166 s each on 16 vCPUs (Intel Xeon)."]}